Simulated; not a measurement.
{"subject": "Diffusion of one Mg adatom on Re(0001)", "series": ["Adatoms on Re(0001), in which the adatom changes", "Mg adatoms on metals' close-packed faces, in which the substrate's metal changes"], "substrate": "The cell has Re₆₄ and one adatom, in 11.01 × 11.01 Å at 60°, and is 22.2 Å high. It was cut from the hcp crystal (a = 2.752 Å in r²SCAN+rVV10, and r²SCAN+rVV10's c/a of 1.618), with close-packed rows along x, and its lowest 32 atoms are held. The clean slab was relaxed in each semilocal method, also from one random shake, which found nothing lower by over 0.02 eV. No other reconstruction was tried, whatever the real face does.", "method": {"r²SCAN+rVV10": "Plane-wave PAW in the DFT code, with a cutoff of 450 eV (the middle of a smooth one), 3 × 3 k-points centred on Γ, Gaussian smearing of 0.15 eV extrapolated to zero, and a dipole correction. Sites and saddles were run without spin, unless a test of each found a lower magnetic state. Each site and saddle is converged to 0.03 eV/Å on DFT's own forces, and each saddle's DFT curvature along its path is negative or nearly zero, unless a doubt says otherwise. Forces had an SCF tolerance of 1e-6 eV an atom, which is looser than the default. Each energy had the default, and the program's search for lower electronic states.", "PBEsol": "Converged in the same way at its own lattice constant (-0.0%), with a cutoff of 420 eV. Its points began at r²SCAN+rVV10's, and it had no search of its own for other sites or paths.", "RPBE": "Converged in the same way at its own lattice constant (+1.2%), with a cutoff of 420 eV. Its points began at r²SCAN+rVV10's, and it had no search of its own for other sites or paths.", "search": "The learned potential PET-MAD-S v1.6.0 and then PET-OMAD-S v1.0.0, corrected to this case's 13 r²SCAN+rVV10 points, proposed the structures. From 6 unlike places it found 2 sites and traced 2 paths between sites, and 4 exchanges with one surface atom, of which DFT followed the lowest if it came within about 0.6 eV of the hops. Every energy here is DFT's, but which sites a saddle joins, and the stability of each point in other directions, rest on that corrected potential. An exchange that DFT didn't follow can still end far below the adatom's lowest site.", "left_out": "The energies have no zero-point or thermal part, and no spin–orbit coupling. The cell is neutral, and the surface has no defects but those named."}, "known_errors": ["Against 87 measured barriers on flat faces, mostly of metals, r²SCAN+rVV10's median error is 26% (0.08 eV), more often too high than too low, which misses our mark of 20%. Between cases that share an adatom or a substrate and differ by over 0.1 eV, it has the right order in 169 of 186 pairs, with a mean error of 47% of the mean difference. The measurements have errors too, and those of different laboratories sometimes differ severalfold. On the 67 that all three have, the median errors are 25% in r²SCAN+rVV10, 26% in PBEsol and 19% in RPBE.", "Against 26 measured adsorption energies of metal atoms, nearly all on metals, r²SCAN+rVV10's median error is 26% (0.53 eV; always guessing the measured median gives 15%), and it binds too strongly in 21. That misses our mark of 10%.", "A harder search from other starts, begun on another potential, was made for 24 random cases of this sort. It changed none of 31 barriers by over 0.03 eV, and 2 more had a value in only one of the searches. Rearranged structures are only met by chance, and it met one over 0.1 eV below the usual search's lowest in 1 of those cases. In one its lowest site was 1.6 eV (20%) higher.", "In 15 random cases on flat metals, two more layers with a finer k-mesh and more vacuum changed barriers by a mean of 0.01 eV (2% of their mean size) and at most 0.03 eV, and adsorption energies by a mean of 0.04 eV (1% or less of their mean size) and at most 0.14 eV. In 1 case the larger cell gave no barrier. In one more the two cells' lowest sites were unlike structures, 2.8 eV apart.", "In 11 random cases on flat metals, a wider cell changed barriers by a mean of 0.01 eV (3% of their mean size) and at most 0.07 eV, and adsorption energies by a mean of 0.04 eV (1% of their mean size) and at most 0.11 eV. In one more the two cells' lowest sites were unlike structures, 1.1 eV apart."], "meanings": "An adsorption energy is from the clean slab and the free atom, and is negative where the atom binds. A barrier for hopping is the highest saddle on the lowest route that was found from the adatom's lowest site to a copy of it, less that site's energy. A structure counts as rearranged, and not as a site, if an atom of the slab has left its place, or if the adatom lies over 2 Å below where it would touch the slab from above (by covalent radii).", "energies_eV": {"barrier for hopping, in the easiest direction": {"r²SCAN+rVV10": 0.111, "PBEsol": 0.1, "RPBE": 0.096}, "adsorption energy": {"r²SCAN+rVV10": -2.6, "PBEsol": -2.441, "RPBE": -1.871}}, "agreement_between_methods": ["The barrier for hopping spans 0.015 eV among these 3 methods, or 15% of their mean size.", "The adsorption energy spans 0.729 eV among these 3 methods, or 32% of their mean size.", "They agree on the sign of each energy that more than one of them gives."], "rates_per_second": {"about": "At 25, 100, 250 and 400 °C, for crossing one copy of that saddle from the site that its barrier counts from, by transition-state theory with no tunnelling or recrossing. Every method takes r²SCAN+rVV10's prefactors, which treat the adatom alone, on a held slab, as a quantum harmonic oscillator. The prefactors haven't been checked against measurements, and an error of 0.1 eV in a barrier changes a rate 49-fold at 25 °C and 5.6-fold at 400 °C.", "hopping, in the easiest direction": {"prefactor": "2.9e12, 2.9e12, 2.9e12, 2.9e12 (from vibrations of 3.2, 3.2 and 8.0 THz at the site, and 3.7 and 8.0 THz across the saddle)", "note": "The barrier is under 3 kT from 100 °C in RPBE, and from 250 °C in r²SCAN+rVV10 and PBEsol. The motion is then no longer by separate hops, and the rate is only a scale.", "r²SCAN+rVV10": "3.8e10, 9.1e10, 2.4e11, 4.2e11", "PBEsol": "5.9e10, 1.3e11, 3.1e11, 5.1e11", "RPBE": "6.9e10, 1.4e11, 3.4e11, 5.5e11", "fastest_over_slowest": "1.8, 1.6, 1.4, 1.3"}}, "routes_in_r²SCAN+rVV10": {"barrier for hopping, in the easiest direction": "Routes of this height span the whole plane. On the corrected potential one of them has 2 moves, of 1.6 and 1.6 Å, and advances by (-2.8, 0.0) Å."}, "sites_and_saddles_in_r²SCAN+rVV10": {"lowest site": {"place": "an fcc hollow (above no atom of the second layer)", "nearest_neighbours_A": "3 Re at 2.76", "height_over_the_clean_slab's_outermost_atom_A": 2.24, "most_displaced_atom_of_the_slab": "Re, by 0.05 Å", "adatom's_Bader_charge_e": 1.18, "adatom's_Hirshfeld_moment_muB": 0.0, "change_in_the_work_function_eV": -0.89, "atoms_around_the_adatom_A": "Mg 0.00 0.00 0.00; Re -1.41 0.81 -2.22; Re 1.42 0.81 -2.22; Re 0.00 -1.63 -2.22; Re 0.00 3.16 -2.23; Re -2.73 -1.58 -2.23; Re 2.74 -1.58 -2.23"}, "saddle of the hop": {"energy_over_the_lowest_site_eV": 0.111, "place": "0.3 Å from a bridge", "nearest_neighbours_A": "2 Re at 2.70, 1 Re at 3.08", "height_over_the_clean_slab's_outermost_atom_A": 2.28, "most_displaced_atom_of_the_slab": "Re, by 0.05 Å", "adatom's_Bader_charge_e": 1.15, "adatom's_Hirshfeld_moment_muB": 0.0, "change_in_the_work_function_eV": -0.91, "adatom's_rough_share_of_the_motion_along_the_path": 0.98, "atoms_around_the_adatom_A": "Mg 0.00 0.00 0.00; Re 1.42 -0.27 -2.28; Re -1.42 -0.27 -2.28; Re 0.00 2.10 -2.25; Re 0.00 -2.64 -2.25; Re 2.75 2.11 -2.27; Re -2.75 2.11 -2.27"}, "other site 1": {"energy_over_the_lowest_site_eV": 0.095, "place": "an hcp hollow (above an atom of the second layer)", "nearest_neighbours_A": "2 Re at 2.78, 1 Re at 2.79", "height_over_the_clean_slab's_outermost_atom_A": 2.28, "most_displaced_atom_of_the_slab": "Re, by 0.03 Å", "adatom's_Bader_charge_e": 1.15, "adatom's_Hirshfeld_moment_muB": 0.0, "change_in_the_work_function_eV": -0.9, "atoms_around_the_adatom_A": "Mg 0.00 0.00 0.00; Re 1.38 -0.81 -2.27; Re -0.01 1.61 -2.27; Re -1.41 -0.81 -2.26; Re 2.73 1.58 -2.26; Re -0.01 -3.17 -2.26; Re -2.76 1.58 -2.26"}}, "clean_surface": {"work_function_eV": {"r²SCAN+rVV10": 5.11, "PBEsol": 5.07, "RPBE": 4.8}, "top_layer's_d_band_centre_from_the_Fermi_level_eV": {"r²SCAN+rVV10": {"Re": -0.39}}}, "free_atom": {"moment_muB": {"r²SCAN+rVV10": 0.0, "PBEsol": 0.0, "RPBE": 0.0}}, "run_times": ["r²SCAN+rVV10 relaxation of a bulk metal in the DFT code (2 atoms): 15 s on 8 vCPUs (AMD EPYC).", "r²SCAN+rVV10 relaxation of a clean slab (64 atoms): 492 s on 16 vCPUs (AMD EPYC).", "search for sites and paths on the learned potential PET-MAD-S v1.6.0 (65 atoms): 141 s on 8 vCPUs (Intel Xeon).", "r²SCAN+rVV10 single points that steer the search in the DFT code, 2 runs (65 atoms): 13 to 17 s each on one H100.", "search for sites and paths on the learned potential PET-OMAD-S v1.0.0, corrected to the DFT points so far, 2 runs (65 atoms): 81 to 171 s each on 8 vCPUs (AMD EPYC).", "r²SCAN+rVV10 points that settle a minimum, and its search for lower states, in the DFT code, 2 runs (65 atoms): 54 to 56 s each on one H100.", "r²SCAN+rVV10 points that settle a saddle, and its search for lower states, in the DFT code (65 atoms): 37 s on one H100.", "r²SCAN+rVV10 single point of a clean slab, with the search for lower states, in the DFT code (64 atoms): 367 s on 16 vCPUs (AMD EPYC).", "r²SCAN+rVV10 states of a free atom in the DFT code (1 atoms): 36 s on 8 vCPUs (AMD EPYC).", "r²SCAN+rVV10 single points for the adatom's vibrations in the DFT code, 2 runs (65 atoms): 18 to 35 s each on one H100.", "PBEsol relaxation of a bulk metal in the DFT code (2 atoms): 9 s on 8 vCPUs (AMD EPYC).", "PBEsol relaxation of a clean slab, 2 runs (64 atoms): 19 to 189 s each on 16 vCPUs (AMD EPYC).", "PBEsol single point of a clean slab, with the search for lower states, in the DFT code (64 atoms): 184 s on 16 vCPUs (AMD EPYC).", "PBEsol states of a free atom in the DFT code (1 atoms): 6 s on 8 vCPUs (AMD EPYC).", "PBEsol points that settle a minimum, and its search for lower states, in the DFT code, 2 runs (65 atoms): 25 to 30 s each on one H100.", "PBEsol points that settle a saddle, and its search for lower states, in the DFT code (65 atoms): 34 s on one H100.", "RPBE relaxation of a bulk metal in the DFT code (2 atoms): 8 s on 8 vCPUs (AMD EPYC).", "RPBE relaxation of a clean slab, 2 runs (64 atoms): 14 to 177 s each on 16 vCPUs (AMD EPYC).", "RPBE single point of a clean slab, with the search for lower states, in the DFT code (64 atoms): 188 s on 16 vCPUs (AMD EPYC).", "RPBE states of a free atom in the DFT code (1 atoms): 7 s on 8 vCPUs (AMD EPYC).", "RPBE points that settle a minimum, and its search for lower states, in the DFT code, 2 runs (65 atoms): 23 to 24 s each on one H100.", "RPBE points that settle a saddle, and its search for lower states, in the DFT code (65 atoms): 27 s on one H100."]}